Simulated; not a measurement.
{"formula": "Zr2InC", "space_group": "P6_3/mmc", "property": "the elastic constants, and the bulk, shear and Young's moduli", "method": {"name": "small strains, starting from the crystal as relaxed in revPBE+D3", "program": "our DFT code", "run_in": "revPBE+D3", "as_run": ["Our DFT code strained the relaxed crystal, in revPBE+D3."], "in_general": "The cell is strained slightly along each independent direction, its atoms are relaxed, and the elastic constants are read from the stresses, in the ground state's own method and magnetic order. The moduli are Hill's means for a dense polycrystal at 0 K. They say how a perfect crystal gives at first, and nothing of when it yields or breaks. Our DFT code, VASP or ABINIT gives the forces and stresses, and our own scripts fit the constants to them. Outside our DFT code they also relax the atoms, and they correct VASP's stress for its cutoff."}, "notes": ["Our DFT code strained the relaxed crystal, in revPBE+D3."], "structure": {"cell": {"a": 3.32, "c": 14.874}, "sites": [["Zr", "4f", "1/3", "2/3", 0.5832], ["In", "2c", "1/3", "2/3", 0.25], ["C", "2a", 0, 0, 0]], "relaxed_in": "revPBE+D3", "starting_structure": "a calculated one from the Materials Project"}, "values": {"bulk_modulus_in_GPa": 131, "shear_modulus_in_GPa": 93, "Young's_modulus_in_GPa": 225}, "notes_on_the_results": {"notes": ["Elastic constants in GPa (atoms relaxed under strains of about 2%, x along a and y in the plane of a and b): C₁₁ = 269, C₁₂ = 66.7, C₁₃ = 66.5, C₃₃ = 245, C₄₄ = 84.9.", "A polycrystal, by Hill's mean: bulk modulus 131 GPa, shear modulus 92.8 GPa, Young's modulus 225 GPa, Poisson's ratio 0.21."]}, "run_times": {"this_calculation": ["Our DFT code, revPBE+D3 relaxation in a fixed cell for the elastic constants, 4 runs (8 atoms, 2,000 k-points): from 11 s (3 steps) to 38 s (5 steps) on 16 vCPUs (AMD EPYC), summing to 96 s."]}}